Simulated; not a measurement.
{"what": "Decomposition of CH3NHCHCH2 in the gas", "formula": "C3H7N", "about": "The first step by which one uncharged molecule falls into two, in the gas, which competes with atomic layer deposition. Routes of several steps, chains of radicals, reactions between molecules and those on surfaces weren't searched, and any of them can be far faster. The molecule is a precursor, a co-reactant or a possible by-product of a cycle that deposits a conductor, and may never have been made. Formulas show which atoms are joined, and no multiple bonds.", "method": {"program": "The DFT code, in Gaussian basis sets, with all electrons and scalar relativity (X2C), but for the values that are marked as in plane waves.", "search": "The learned potential OrbMol-v2 searched each species' shapes, conformers and spins. It also ranked the breaking of every bond outside a ring, and the usual eliminations, in which an atom or group moves through a ring of up to six to another that then leaves. It sought the saddles of up to six with low products. DFT followed the loss of each ligand from a metal, and what the potential found likeliest of the rest. Retro-ene steps, those that break two bonds of a ring, and most within one alkyl group weren't searched.", "structures": "The lowest few forms of each low spin, and the saddles, were relaxed in PBE0-D3(BJ), which also gave the harmonic vibrations. That used x2c-TZVPPall on C and H, and the energies' basis on other atoms.", "energies": "Single points on those structures, each with a search for lower electronic states, in x2c-TZVPPall (quadruple zeta from K on) with added diffuse functions, and with no counterpoise correction. Open shells are unrestricted, and so is a singlet where that lowers it. Each species has the spin that is lowest in ωB97M-V, which is the main method, and a saddle has the molecule's. ωB97M(2) is a double hybrid, which can fail badly for a partly filled d shell.", "CCSD(T)": "On restricted Hartree–Fock orbitals, in x2c-TZVPPall, plus MP2's change on going to x2c-QZVPPall with added diffuse functions. Hf to Hg instead have cc-pwCVTZ-PP and cc-pwCVQZ-PP, with core potentials. The valence is correlated, with any shells just under it. It isn't extrapolated to a complete basis.", "plane_waves": "Four functionals that are used on metals' surfaces are shown for comparison, and enter no rate. They are PAW single points on the same structures and spins, with 10 Å or more between periodic images, and cutoffs centred on 510 or 570 eV. RPBE has no dispersion, and optB88-vdW is close kin to rev-vdW-DF2, so their agreement shows little.", "thermal_terms": "An ideal gas of rigid rotors with unscaled harmonic vibrations, in one conformer. The entropy of modes under about 100 cm⁻¹ is damped by Grimme's formula. All the methods share these terms, and the spin–orbit shift.", "charges_and_bond_orders": "Intrinsic charges come from the DFT code's own form of intrinsic atomic orbitals, and bond orders are Wiberg–Mayer indices in similar orbitals.", "rates": "A channel with a saddle has transition-state theory's rate, with no tunnelling. One without is a rough ceiling, as no path was calculated: the equilibrium constant, times the rate at which its products would rejoin at every collision of hard spheres 5 Å across. That ceiling and kT/h cap every channel. A barrier to rejoining, a change of spin or the need to line up can make the real rate lower by powers of ten. Each is then slowed to 100 Pa of N2 by Lindemann and Hinshelwood's formula, with strong collisions and harmonic states. They're forward rates alone, and an error of 10 kJ/mol changes one 8-fold at 300 °C. The shared entropies' error can be tenfold too, and isn't in the spread."}, "check_against_measurements": "On 36 measured main-group bond enthalpies (nearly all to H, halogens or alkyls, and none of them to Ga or In), ωB97M-V is off by a mean of 10 kJ/mol (3.1%), and passes the marks that were set beforehand. Against 5 measured rates of silanes' and aluminium alkyls' eliminations at high pressure, the rates were off by a mean factor of 18.1 in ωB97M-V, 19.8 in PBE0-D3(BJ) and 86.0 in r²SCAN-D4. As free-energy barriers, in ωB97M-V, 8 differences between them of over 0.2 eV (0.68 on average) were 29% off, and 100% had the right sign. So ωB97M-V missed our pass mark (tenfold, with differences under 50% off and 85% right in sign). No transition metal's rate was checked, nor the slowing at low pressure.", "searched": {"starts_of_the_molecule": 32, "channels_ranked_by_the_learned_potential": 10, "saddles_sought": 3, "saddles_that_it_found": 2}, "doubts": ["A molecule with a ring or a multiple bond often falls apart fastest by a shift of hydrogen, a retro-ene step or its ring's opening, which the total lacks.", "Some of these results are doubtful; see the notes after them."], "channels": [{"reaction": "CH3NHCHCH2 → CH2CHNH + CH3", "how": "a covalent bond breaks", "products_less_the_molecule": {"enthalpy_at_298_K_kJ_per_mol": {"ωB97M-V": 301.2, "PBE0-D3(BJ)": 294.7, "r²SCAN-D4": 266.1, "ωB97M(2)": 304.8, "CCSD(T)": 293.3}, "agreement": "They agree on its sign, and span 39 kJ/mol, or 13% of ωB97M-V's.", "the_same_in_plane_waves": {"rev-vdW-DF2": 297.7, "r²SCAN+rVV10": 268.0, "optB88-vdW": 287.4, "RPBE": 258.2}, "PBE0-D3(BJ)_entropy_at_298_K_and_1_bar_J_per_mol_K": 157}, "ceiling_on_the_forward_rate_at_300_°C": {"log10_per_s_in_100_Pa_of_N2": {"ωB97M-V": -9.2, "PBE0-D3(BJ)": -8.6, "r²SCAN-D4": -6.2, "ωB97M(2)": -9.5, "CCSD(T)": -8.5}, "in_ωB97M-V": {"at_high_pressure": {"log10_per_s": -9.1, "Arrhenius_energy_kJ_per_mol": 301, "log10_of_the_prefactor_per_s": 18.3}, "log10_of_the_share_of_10_Pa_of_this_reactant_that_this_step_alone_would_split_at_equilibrium": -7.6}}}, {"reaction": "CH3NHCHCH2 → CH3NCHCH2 + H", "how": "a covalent bond breaks", "products_less_the_molecule": {"enthalpy_at_298_K_kJ_per_mol": {"ωB97M-V": 360.0, "PBE0-D3(BJ)": 346.1, "r²SCAN-D4": 336.0, "ωB97M(2)": 361.5, "CCSD(T)": 357.6}, "agreement": "They agree on its sign, and span 26 kJ/mol, or 7% of ωB97M-V's.", "the_same_in_plane_waves": {"rev-vdW-DF2": 352.9, "r²SCAN+rVV10": 336.1, "optB88-vdW": 347.1, "RPBE": 324.7}, "PBE0-D3(BJ)_entropy_at_298_K_and_1_bar_J_per_mol_K": 112}, "ceiling_on_the_forward_rate_at_300_°C": {"log10_per_s_in_100_Pa_of_N2": {"ωB97M-V": -16.3, "PBE0-D3(BJ)": -15.0, "r²SCAN-D4": -14.1, "ωB97M(2)": -16.4, "CCSD(T)": -16.1}, "in_ωB97M-V": {"at_high_pressure": {"log10_per_s": -16.3, "Arrhenius_energy_kJ_per_mol": 362, "log10_of_the_prefactor_per_s": 16.7}, "log10_of_the_share_of_10_Pa_of_this_reactant_that_this_step_alone_would_split_at_equilibrium": -11.4}}}, {"reaction": "CH3NHCHCH2 → CH3NH2 + C2H2", "how": "an elimination", "products_less_the_molecule": {"enthalpy_at_298_K_kJ_per_mol": {"ωB97M-V": 161.8, "PBE0-D3(BJ)": 187.7, "r²SCAN-D4": 180.0, "ωB97M(2)": 156.2, "CCSD(T)": 150.3}, "agreement": "They agree on its sign, and span 37 kJ/mol, or 23% of ωB97M-V's.", "the_same_in_plane_waves": {"rev-vdW-DF2": 175.9, "r²SCAN+rVV10": 182.3, "optB88-vdW": 171.0, "RPBE": 149.4}, "PBE0-D3(BJ)_entropy_at_298_K_and_1_bar_J_per_mol_K": 143}, "saddle": "In 48 tries the learned potential found no saddle that joins these, which doesn't show that there is none. It has no rate."}], "these_channels_together": {"conditions": "10 Pa of the vapour in 100 Pa of N2. In ωB97M-V at 300 °C the fastest is CH3NHCHCH2 → CH2CHNH + CH3, which has only a ceiling. It's for single molecules, with no oligomer counted.", "fastest_of_them_at_300_°C": "the same in every method", "log10_of_the_ceiling_on_the_forward_rate_per_s": {"100 °C": {"ωB97M-V": -23.8, "PBE0-D3(BJ)": -22.9, "r²SCAN-D4": -18.9, "ωB97M(2)": -24.3, "CCSD(T)": -22.7}, "200 °C": {"ωB97M-V": -14.9, "PBE0-D3(BJ)": -14.2, "r²SCAN-D4": -11.1, "ωB97M(2)": -15.3, "CCSD(T)": -14.1}, "300 °C": {"ωB97M-V": -9.2, "PBE0-D3(BJ)": -8.6, "r²SCAN-D4": -6.2, "ωB97M(2)": -9.5, "CCSD(T)": -8.5}, "400 °C": {"ωB97M-V": -5.2, "PBE0-D3(BJ)": -4.7, "r²SCAN-D4": -2.8, "ωB97M(2)": -5.4, "CCSD(T)": -4.6}}, "spread_across_methods_in_powers_of_ten": {"100 °C": 5.4, "200 °C": 4.2, "300 °C": 3.3, "400 °C": 2.6}, "°C_at_which_the_ceiling_on_the_forward_rate_reaches_0.01_per_s": {"ωB97M-V": 515, "PBE0-D3(BJ)": 500, "r²SCAN-D4": 435, "ωB97M(2)": 525, "CCSD(T)": 495}, "°C_at_which_CH3NHCHCH2 → CH2CHNH + CH3_alone_would_split_1%_of_10_Pa_of_its_reactant_at_equilibrium": {"ωB97M-V": 685, "PBE0-D3(BJ)": 665, "r²SCAN-D4": 575, "ωB97M(2)": 700, "CCSD(T)": 660}}, "species": [{"species": "CH3NHCHCH2", "spin_in_ωB97M-V": "singlet", "in_PBE0-D3(BJ)": {"bond_lengths_Å": {"C–H": [1.08, 1.09, 1.1], "C–C": [1.34], "C–N": [1.37, 1.44], "N–H": [1.0]}, "dipole_moment_D": 1.78, "highest_filled_level_eV": -5.81, "orbital_gap_eV": 5.6, "zero_point_energy_kJ_per_mol": 256.5, "entropy_at_298_K_J_per_mol_K": 297, "atoms_Å": "C 0.000 0.000 0.000; H 0.564 0.742 0.549; H 0.554 -0.728 -0.573; C -1.336 -0.030 -0.009; H -1.855 -0.797 -0.576; N -2.180 0.857 0.608; H -3.105 0.517 0.797; C -1.658 1.824 1.531; H -0.992 2.518 1.011; H -2.478 2.401 1.956; H -1.087 1.364 2.348"}}, {"species": "CH2CHNH", "spin_in_ωB97M-V": "doublet", "in_PBE0-D3(BJ)": {"bond_lengths_Å": {"C–H": [1.08, 1.09], "C–C": [1.39], "C–N": [1.31], "N–H": [1.02]}, "atoms_Å": "C 0.000 0.000 0.000; H -0.275 -0.179 -1.031; H 0.698 0.793 0.231; C -0.551 -0.794 1.003; H -0.250 -0.586 2.034; N -1.394 -1.749 0.711; H -1.694 -2.225 1.560"}}, {"species": "CH3", "spin_in_ωB97M-V": "doublet", "in_PBE0-D3(BJ)": {"bond_lengths_Å": {"C–H": [1.08]}, "atoms_Å": "C 0.000 0.000 0.000; H 0.208 0.568 0.894; H -0.318 -1.029 0.076; H 0.110 0.460 -0.970"}}, {"species": "CH3NCHCH2", "spin_in_ωB97M-V": "doublet", "in_PBE0-D3(BJ)": {"bond_lengths_Å": {"C–H": [1.08, 1.09, 1.1], "C–C": [1.39], "C–N": [1.31, 1.43]}, "atoms_Å": "C 0.000 0.000 0.000; H 0.570 -0.540 0.744; H 0.524 0.525 -0.787; C -1.385 0.010 0.068; H -1.939 0.566 -0.700; N -2.029 -0.619 1.014; C -3.458 -0.543 0.990; H -3.863 0.050 0.159; H -3.872 -1.555 0.938; H -3.812 -0.119 1.935"}}, {"species": "H", "spin_in_ωB97M-V": "doublet"}, {"species": "CH3NH2", "spin_in_ωB97M-V": "singlet", "in_PBE0-D3(BJ)": {"bond_lengths_Å": {"C–H": [1.09, 1.1], "C–N": [1.45], "N–H": [1.01]}, "atoms_Å": "C 0.000 0.000 0.000; H 1.076 0.137 0.119; H -0.432 -0.149 0.999; H -0.143 -0.922 -0.567; N -0.548 1.117 -0.752; H -1.544 1.007 -0.885; H -0.416 1.985 -0.251"}}, {"species": "C2H2", "spin_in_ωB97M-V": "singlet", "in_PBE0-D3(BJ)": {"bond_lengths_Å": {"C–H": [1.06], "C–C": [1.2]}, "atoms_Å": "C 0.000 0.000 0.000; H 0.705 0.551 0.575; C -0.793 -0.620 -0.647; H -1.498 -1.171 -1.223"}}], "relaxed_again_in_plane_waves": {"method": "From the same search, relaxed in rev-vdW-DF2 with the spin held, and with vibrations by finite differences. Its entropy is harmonic, at 1 bar, with softer modes raised to 50 cm⁻¹.", "species": [{"species": "CH3NHCHCH2", "in_rev-vdW-DF2": {"spin": "singlet", "entropy_at_298_K_J_per_mol_K": 293, "wavenumbers_cm⁻¹_(imaginary_as_negative)": "208 258 270 395 593 673 752 916 949 1017 1106 1140 1215 1302 1392 1424 1428 1454 1483 1640 2884 2957 3036 3067 3082 3167 3528"}}]}, "notes_on_the_results": {"doubts": ["The total lacks CH3NHCHCH2 → CH3NH2 + C2H2, which has no rate but may be faster."]}, "run_times": ["search over shapes, conformers and spins, with the learned potential OrbMol-v2, 6 runs (4 to 11 atoms): 12 to 41 s each on 4 vCPUs (AMD EPYC, Intel Xeon).", "rev-vdW-DF2 relaxations and vibrations in plane waves, in the DFT code (11 atoms): 627 s on 8 vCPUs (AMD EPYC).", "single points in four functionals in plane waves, in the DFT code, 8 runs (1 to 11 atoms): 51 to 155 s each on 8 vCPUs (AMD EPYC).", "PBE0-D3(BJ) relaxations and vibrations, in the DFT code, 7 runs (1 to 11 atoms): 3 to 72 s each on 4 vCPUs (AMD EPYC).", "single points in four functionals, with PBE0's charges and bond orders, in the DFT code, 7 runs (1 to 11 atoms): 4 to 40 s each on 4 vCPUs (AMD EPYC).", "survey of the ways to fall apart, with the learned potential OrbMol-v2 (11 atoms): 35 s on 4 vCPUs (AMD EPYC).", "CCSD(T) in a triple-zeta basis, and MP2 in a quadruple-zeta one, in the DFT code, 2 runs (10 to 11 atoms): 15 to 83 s each on 8 vCPUs (AMD EPYC).", "CCSD(T) in a triple-zeta basis, and MP2 in a quadruple-zeta one, in the DFT code, 5 runs (1 to 7 atoms): 2 to 24 s each on 4 vCPUs (AMD EPYC).", "search for a saddle point, with the learned potential OrbMol-v2, 3 runs (11 atoms): 148 to 218 s each on 4 vCPUs (AMD EPYC, Intel Xeon)."]}